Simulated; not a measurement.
{"formula": "AgRhSe2", "space_group": "C2/m", "property": "refractive index and optical absorption", "method": {"name": "r²SCAN by independent particles, moved to HSE06's gap, without excitons, local fields, phonons or spin–orbit coupling", "program": "dft"}, "notes": ["The onsets share the error of HSE06's gap. In our tests on 13 compounds of Ru, Rh or Os without moments, to which it gave under 2.3 eV, HSE06's gap was always wider than the measured one, by 0.35 eV on average.", "Coordinates of k are in the reciprocal axes of the conventional cell.", "The remaining notes are on the crystal's structure and ground state.", "r²SCAN puts Cu's and Ag's filled d levels too high, so such a compound's gap is typically 0.6 to 1.1 eV too narrow, and can close."], "caution": "Some of these results are doubtful; see the notes after them.", "values": {"refractive_index_at_long_wavelengths": 4.01, "electronic_permittivity": 16.0, "refractive_index_at_589_nm": 4.3, "refractive_index_at_589_nm_by_polarisation": {"nearly perpendicular to the bc plane": 3.19, "at 4° from c": 4.72, "along b": 4.8}, "birefringence_at_long_wavelengths": 0.293, "birefringence_at_589_nm": 1.615, "abbe_number": null, "onset_of_direct_absorption_at_1_per_μm_eV": 1.22, "onset_above_band_gap_eV": 0.48, "onset_of_direct_absorption_at_10_per_μm_eV": 1.41, "direct_absorption_at_589_nm_per_μm": 45, "efficiency_of_an_ideal_solar_cell_0.5_μm_thick_by_direct_absorption_percent": 16.6}, "structure": {"cell": {"a": 13.888, "b": 3.734, "c": 6.476, "beta": 98.09}, "sites": [["Ag", "4i", 0.0191, 0, 0.2702], ["Rh", "4i", 0.2478, 0, 0.2482], ["Se", "4i", 0.16, 0, 0.8828], ["Se", "4i", 0.3451, 0, 0.6007]], "relaxed_in": "r²SCAN", "starting_structure": "a calculated one from the Alexandria database"}, "ground_state": {"method": "r²SCAN", "program": "dft", "energy_above_hull_meV_per_atom": 37, "magnetic_order": "none"}, "notes_on_the_results": {"notes": ["The shift to HSE06's gap, of 0.55 eV, is probably set by d or f levels. It would then be false for the other transitions, and this spectrum far from the real one.", "Every transition is moved up by 0.55 eV, which makes the least direct gap 1.03 eV, as in HSE06. The band gap in HSE06 is 0.74 eV, and without phonons nothing is absorbed between the two.", "The transition across r²SCAN's least direct gap, at a point near k = (0.3, 0, −0.38), is weak: its Kane energy 2|p|²/m is 0.01 eV, as a mean over polarisations. The first transition at that point whose mean Kane energy is 1 eV or more lies 1.26 eV higher.", "Some polarisation reaches 1 per μm at 1.20 eV, and at 1.36 eV all of them do, a spread of 0.16 eV. The first polarisation lies nearly perpendicular to the bc plane and the last at 5° from c, 89° apart.", "Up to 8 eV, the mean ε₂, smoothed by 0.1 eV, has a peak of 18 at 2.2 eV.", "Light of 589 nm lies above the direct gap, so the index there is the real part of a complex one, which we haven't tested and which can change fast with the wavelength. The mean index doesn't rise from 656 nm to 486, where it is 4.37 and 3.46, so it has no Abbe number.", "Sunlight (AM1.5G) offers 58.3 mA/cm² above the band gap of 0.74 eV, of which a film 500 nm thick on a mirror, with no reflection at its front, absorbs 39.8 by direct transitions. With only the radiative loss of a perfect absorber with that gap, a film's efficiency would be 16.6%. That is as uncertain as the absorption near the edge.", "The shift exceeds the gap that it corrects, so the strength of the absorption near the edge is uncertain."], "on_the_method": {"known_error": "In our test on pyrite, in which so large a shift was set by d levels, this method put the edge of absorption over 1 eV too high."}}, "run_times": {"this_property": ["HSE06 single point with band energies (8 atoms, 135 k-points, bands at 15 k-points): 43 s on 16 vCPUs (Intel Xeon).", "HSE06 single point (8 atoms, 135 k-points): 27 s on 16 vCPUs (Intel Xeon).", "r²SCAN single point with independent-particle optics (8 atoms, 200 k-points, 100-point k-mesh for the optics, 111 bands, k·p interpolation between the k-points): 79 s on 4 vCPUs (Intel Xeon).", "r²SCAN single point with independent-particle optics (8 atoms, 200 k-points, 1 k-point for the optics, 21 empty bands): 35 s on 4 vCPUs (Intel Xeon).", "Together these used 26 vCPU-minutes."]}}